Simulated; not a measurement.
{"formula": "La2PtCu3", "space_group": "Fmmm", "property": "relaxed structure and formation energy", "method": {"name": "r²SCAN", "program": "dft", "known_error": "On alloys and other crystals with few anions or none in our tests, it missed measured formation enthalpies by 0.05 eV per atom and volumes by 1.5% on average. Its competing phases and elements may have used any of our builds. Put on one zero, their energies agreed within 0.13 meV per atom in nine of ten, but about one magnetic run in fifty ended in another state."}, "notes": ["A learned potential took the relaxation's first steps, and DFT finished it. No distortion of lower symmetry was looked for, except any that an order of spins or orbitals brings, so the crystal may be unstable against one.", "The values with spin–orbit coupling rest on a further run, with no atom moved. All the others leave it out.", "The hull is built from a list of measured and predicted phases of these elements, in the same method. Most of those were relaxed by a learned potential and then loosely by DFT, which in a few left the potential's cell as it was.", "In our tests the cohesive energies of 22 transition metals missed by 0.4 eV per atom on average, and a compound carries its elements' errors in proportion.", "The states at the Fermi level are averaged over about 0.1 eV.", "A label such as La1 counts that element's sites, in the structure's order.", "The formation energy is relative to double hcp La, fcc Pt and fcc Cu.", "Our list of phases has no other structure of this formula, so none was compared."], "values": {"formation_energy_eV_per_atom": -0.509, "energy_above_hull_meV_per_atom": 26, "cohesive_energy_eV_per_atom": 4.71, "band_gap_eV": 0.0, "states_at_fermi_level_per_eV_per_atom": 0.78, "unenhanced_sommerfeld_coefficient_mJ_per_K2_per_mol_of_atoms": 1.85, "density_g_per_cm3": 8.71, "volume_Å3_per_atom": 21.08, "magnetic_order": "none", "formation_energy_with_spin_orbit_eV_per_atom": -0.501, "band_gap_with_spin_orbit_eV": 0.0, "states_at_fermi_level_with_spin_orbit_per_eV_per_atom": 0.76, "dimensions_of_bonding": 3, "is_polar": false, "nearest_neighbours_Å": {"Cu–Cu": 2.43, "Pt–Cu": 2.56, "La–Cu": 3.13, "La–Pt": 3.13}, "neighbours": {"La1": "4 Pt at 3.18 Å, 8 Cu (4 at 3.18 and 4 at 3.20 Å) and 2 La at 3.89 Å", "La2": "10 Cu (2 at 3.13, 4 at 3.14 and 4 at 3.19 Å), 2 Pt at 3.13 Å and 2 La at 3.84 and 3.95 Å", "Pt": "3 Cu (1 at 2.56 and 2 at 2.57 Å) and 6 La (2 at 3.13 and 4 at 3.18 Å)", "Cu1": "2 Cu at 2.43 Å, 1 Pt at 2.56 Å and 6 La (2 at 3.13 and 4 at 3.20 Å)", "Cu2": "2 Cu at 2.43 Å, 1 Pt at 2.57 Å and 6 La (2 at 3.14, 2 at 3.18 and 2 at 3.19 Å)"}, "lowest_mixture_of_other_formulas": [{"formula": "LaCu2", "space_group": "P6/mmm", "share_of_atoms": 0.333, "formation_energy_eV_per_atom": -0.195, "structure_is_from": "the Materials Project"}, {"formula": "LaCu5", "space_group": "P6/mmm", "share_of_atoms": 0.333, "formation_energy_eV_per_atom": -0.137, "structure_is_from": "the Materials Project"}, {"formula": "LaPt", "space_group": "Cmcm", "share_of_atoms": 0.333, "formation_energy_eV_per_atom": -1.273, "structure_is_from": "the Materials Project"}], "energy_above_that_mixture_meV_per_atom": 26}, "structure": {"cell": {"a": 7.784, "b": 8.709, "c": 14.924}, "sites": [["La", "8f", 0.25, 0.25, 0.25], ["La", "8g", 0.2464, 0, 0], ["Pt", "8i", 0, 0, 0.1658], ["Cu", "8i", 0, 0, 0.3376], ["Cu", "16m", 0, 0.2425, 0.4186]], "relaxed_in": "r²SCAN", "before_relaxation": {"source": "a calculated one from the Alexandria database", "space_group": "Fmmm", "cell": {"a": 7.729, "b": 8.765, "c": 15.132}, "sites": [["La", "8f", 0.25, 0.25, 0.25], ["La", "8g", 0.2463, 0, 0], ["Pt", "8i", 0, 0, 0.1661], ["Cu", "8i", 0, 0, 0.3374], ["Cu", "16m", 0, 0.2429, 0.4187]]}}, "notes_on_the_results": {"notes": ["The relaxed crystal is itself among the listed phases, one from Alexandria.", "No lower state came from starting with parallel or opposed spins."]}, "run_times": {"relaxation_and_ground_state": ["The learned potential PET-MAD, first guess at the structure, which DFT may not use (12 atoms): 15 s on 4 vCPUs (AMD EPYC).", "r²SCAN single point, 11 runs: from 8 s (12 atoms, 128 k-points, light settings) to 1.8 min (24 atoms, 64 k-points, spin-polarised, light settings) on 4 vCPUs, summing to 7.4 min.", "r²SCAN relaxation, 2 runs (12 atoms): 51 s (400 k-points, 5 steps) and 60 s (189 k-points, 6 steps) on 4 vCPUs (Intel Xeon).", "r²SCAN single point with band energies (12 atoms, 192 k-points, bands at 160 k-points): 40 s on 4 vCPUs (Intel Xeon 6975P-C).", "r²SCAN single point with density of states (12 atoms, 75 k-points, 600-point k-mesh for the density of states): 17 s on 4 vCPUs (AMD EPYC 9R45).", "r²SCAN+SOC single point with density of states (12 atoms, 75 k-points, 600-point k-mesh for the density of states): 3.7 min on 4 vCPUs (Intel Xeon Platinum 8488C).", "Together these used 56 vCPU-minutes."]}}